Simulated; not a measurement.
{"material": "amorphous Si₀.₆Ge₀.₄O₂ on monolayer MoSe₂", "family": "amorphous insulators on monolayer channels", "design": {"channel": "MoSe2", "host": "Si", "guest": "Ge", "share": 0.4, "nitrogen": 0}, "what": "one periodic stack of amorphous Si₀.₆Ge₀.₄O₂ and monolayer MoSe₂, with two interfaces", "formula": "Mo12Ge18H8O94Se24Si27", "method": "A stack is periodic, with one perfect trigonal prismatic sheet of 12 formula units between the two faces of a film of the insulator. The film was melted and quenched alone by the learned potential PET-MAD, with every mass set to 25 u, and four hydrogens on each face, which extra anions balance (two H₂O in an oxide). Restraints kept it within 21 Å, the anions apart, and each hydrogen on an anion near its face. That potential, with D3's dispersion, laid the sheet on the film and set the stack's height. Then r²SCAN+rVV10 relaxed its atoms for up to about eight steps at Γ, and r²SCAN at one other k-point lined up the sheet and the film's middle by the potentials at their atoms. The insulator's edges are medians over 6 cells of the glass alone, which PET-MAD quenched and r²SCAN relaxed. They are from PBE0 with 1/ε∞ of exact exchange, in one snapshot of PET-MAD's zero-point and 300 K vibrations. The sheet is cut from the 2H crystal, as r²SCAN+rVV10 relaxes that. Its edges are the free sheet's in HSE06, each moved as spin–orbit coupling moves r²SCAN's. The code is our DFT code, but for the crystal, the spin–orbit shifts and the glass's ε∞, which are VASP's.", "check_against_measurements": {"summary": "This method failed its check, against 20 barriers for holes by photoemission on MoS₂ and WS₂ of one or more layers. A change of insulator was 1.31 eV off (root mean square), where 0.5 was allowed and predicting no change gives 1.28. The values were 1.0 eV off, and the worst, one each of TiO₂ and ZnO, 2.5 eV. Three changes of channel on silica were 0.95 eV off, against 0.57. Six conduction edges by internal photoemission were from 0.4 eV too low to 1.4 eV too high. These figures are from before hydrogen was tethered to the anions in the melt. The channel's gap, which the barrier for electrons subtracts, is unchecked, as are the density, the permittivity and the bonds.", "properties": {}}, "caveats": ["The barriers rest on the dipoles of the film's faces, which the potential and the assumed amount of hydrogen set, and the standard errors leave that out. The potential feels no long-range field, and nothing keeps a film unpolarised. So a stack's barriers are for the film's middle, between faces whose own can differ by 2 eV. An insulator that is grown on a sheet may meet it quite differently, and its screening of the sheet's gap isn't included.", "A stack has a gap if r²SCAN gives it over 0.3 eV at its one k-point. The others are averaged in, and the mean is unsound if they are the majority.", "By our own rule, a cell is partly crystallised if its cations' strongest Bragg peak is over half a perfect crystal's. Glassy ones have 0.15 to 0.4 of it, and some lie between.", "The hybrid's gaps of these glasses can miss those of real films by about 2 eV either way. Silica's is 9.9 eV against a measured 8.9 (Afanas'ev and Stesmans, 2000).", "The quick quench leaves defects in some films, such as molecules of water, or silicon with under four anions."], "this_stack": {"electron_barrier_ev": 3.333, "hole_barrier_ev": 3.41, "r2scan_gap_at_one_k_point_ev": 0.168}, "mean_of_all_stacks": {"electron_barrier_ev": 1.932, "hole_barrier_ev": 4.81, "percent_with_a_gap": 68.75}, "partly_crystallised": false, "strongest_bragg_peak_of_the_cations": 0.234, "closest_pair_across_without_hydrogen": {"atoms": "Se–O", "angstrom": 2.73}, "hydrogens_on_no_anion": 0, "oxygens_with_two_or_more_hydrogens": 0, "silicons_with_under_four_anions": 0, "quench_ps": 14.4, "structure_from_learned_potential": {"lattice_angstrom": [[11.46, 0.0, 0.0], [-5.73, 9.924, 0.0], [0.0, 0.0, 27.415]], "sites_fractional": [["Mo", 0.1743, 0.6658, 0.0569], ["Se", 0.8429, 0.3331, 0.9971], ["Se", 0.8426, 0.3344, 0.1177], ["Mo", 0.3408, 0.9995, 0.0559], ["Se", 0.0081, 0.6657, 0.9958], ["Se", 0.0072, 0.6669, 0.1168], ["Mo", 0.1744, 0.1662, 0.0563], ["Se", 0.841, 0.8346, 0.9954], ["Se", 0.8383, 0.8286, 0.1152], ["Mo", 0.3416, 0.5002, 0.0564], ["Se", 0.0071, 0.1663, 0.9963], ["Se", 0.0094, 0.1665, 0.1173], ["Mo", 0.5091, 0.8334, 0.0573], ["Se", 0.1743, 0.4996, 0.9962], ["Se", 0.176, 0.5005, 0.1173], ["Mo", 0.5079, 0.3325, 0.0561], ["Se", 0.174, 0.9995, 0.9953], ["Se", 0.1733, 0.9989, 0.1164], ["Mo", 0.673, 0.6646, 0.055], ["Se", 0.3412, 0.3333, 0.9959], ["Se", 0.3414, 0.333, 0.1165], ["Mo", 0.8423, 1.0, 0.0573], ["Se", 0.5068, 0.6679, 0.9955], ["Se", 0.5087, 0.6657, 0.1168], ["Mo", 0.6763, 0.1674, 0.0574], ["Se", 0.3424, 0.8317, 0.9971], ["Se", 0.3413, 0.8346, 0.1166], ["Mo", 0.8415, 0.4994, 0.0565], ["Se", 0.5098, 0.1659, 0.9958], ["Se", 0.5065, 0.1655, 0.1164], ["Mo", 0.007, 0.8323, 0.056], ["Se", 0.6745, 0.4976, 0.9954], ["Se", 0.6736, 0.4995, 0.1164], ["Mo", 0.0091, 0.3335, 0.0572], ["Se", 0.677, 0.0018, 0.9983], ["Se", 0.6757, 0.0002, 0.118], ["Si", 0.3297, 0.9416, 0.6225], ["Ge", 0.1808, 0.1743, 0.8487], ["O", 0.293, 0.7463, 0.2255], ["O", 0.6031, 0.6727, 0.3202], ["Si", 0.4251, 0.7577, 0.2525], ["Si", 0.4366, 0.8437, 0.8756], ["Si", 0.355, 0.5674, 0.8424], ["O", 0.034, 0.7733, 0.3666], ["Si", 0.0175, 0.1498, 0.6377], ["O", 0.2609, 0.1198, 0.7182], ["Si", 0.3133, 0.2663, 0.7441], ["Si", 0.673, 0.1584, 0.7773], ["O", 0.0889, 0.5677, 0.4228], ["O", 0.2063, 0.2396, 0.787], ["O", 0.3484, 0.4808, 0.3271], ["O", 0.019, 0.5925, 0.5211], ["O", 0.3082, 0.9528, 0.2838], ["O", 0.5005, 0.0142, 0.3577], ["Si", 0.8619, 0.7511, 0.8443], ["O", 0.4784, 0.8791, 0.818], ["O", 0.2772, 0.5573, 0.6657], ["O", 0.2999, 0.2177, 0.5325], ["Ge", 0.9338, 0.443, 0.6361], ["Si", 0.5303, 0.9638, 0.6889], ["O", 0.7383, 0.665, 0.8036], ["O", 0.6485, 0.5052, 0.3838], ["O", 0.6075, 0.9176, 0.6502], ["O", 0.9585, 0.2902, 0.8723], ["Si", 0.2742, 0.3675, 0.369], ["O", 0.4506, 0.2145, 0.3185], ["O", 0.0826, 0.1754, 0.5827], ["O", 0.9925, 0.7361, 0.8319], ["O", 0.0762, 0.9888, 0.297], ["Ge", 0.1915, 0.7982, 0.2566], ["O", 0.4595, 0.0329, 0.6576], ["O", 0.3862, 0.3693, 0.4052], ["O", 0.4126, 0.7814, 0.3103], ["Ge", 0.1427, 0.1582, 0.2857], ["O", 0.9178, 0.9083, 0.8516], ["O", 0.8671, 0.5155, 0.3469], ["Si", 0.8623, 0.9024, 0.4298], ["Si", 0.4645, 0.7039, 0.4481], ["Ge", 0.1175, 0.9039, 0.4076], ["Ge", 0.6325, 0.5503, 0.8492], ["O", 0.0198, 0.3724, 0.7808], ["O", 0.065, 0.6095, 0.6351], ["O", 0.8117, 0.8785, 0.2778], ["O", 0.5443, 0.7963, 0.4951], ["O", 0.6679, 0.1233, 0.5784], ["O", 0.9584, 0.3638, 0.5842], ["O", 0.0319, 0.2001, 0.2567], ["Si", 0.7275, 0.8253, 0.3276], ["O", 0.8646, 0.1138, 0.6391], ["O", 0.2073, 0.7586, 0.786], ["O", 0.5403, 0.1406, 0.8051], ["O", 0.0797, 0.3912, 0.4875], ["Ge", 0.2266, 0.6339, 0.6218], ["O", 0.7079, 0.197, 0.8987], ["Si", 0.2625, 0.4096, 0.6612], ["O", 0.1726, 0.4006, 0.3985], ["O", 0.6634, 0.9222, 0.338], ["O", 0.3579, 0.6784, 0.8796], ["O", 0.7612, 0.1215, 0.8131], ["O", 0.9594, 0.952, 0.2018], ["O", 0.2733, 0.0258, 0.3866], ["Si", 0.9225, 0.4095, 0.7489], ["Ge", 0.363, 0.7704, 0.7748], ["O", 0.7682, 0.4008, 0.6246], ["Si", 0.9696, 0.6625, 0.3236], ["Ge", 0.0234, 0.6444, 0.4609], ["O", 0.8053, 0.0285, 0.895], ["Si", 0.1898, 0.0539, 0.667], ["O", 0.5154, 0.4451, 0.2711], ["O", 0.7552, 0.9326, 0.5612], ["O", 0.5574, 0.8827, 0.227], ["O", 0.2101, 0.4316, 0.8511], ["O", 0.2232, 0.5629, 0.5654], ["Ge", 0.7196, 0.0197, 0.6053], ["O", 0.633, 0.0697, 0.7281], ["O", 0.4167, 0.8294, 0.7168], ["Ge", 0.6312, 0.3107, 0.4723], ["O", 0.4723, 0.5318, 0.8545], ["Si", 0.5117, 0.8797, 0.3532], ["Ge", 0.6921, 0.2869, 0.5765], ["Si", 0.5347, 0.4807, 0.4241], ["Si", 0.1643, 0.4888, 0.4418], ["O", 0.1063, 0.2905, 0.6666], ["O", 0.0843, 0.8291, 0.2217], ["O", 0.1977, 0.9211, 0.6528], ["O", 0.3282, 0.8903, 0.8906], ["Ge", 0.3762, 0.0462, 0.3369], ["Ge", 0.7197, 0.8834, 0.5006], ["Si", 0.4452, 0.2828, 0.2669], ["O", 0.4617, 0.3205, 0.7679], ["O", 0.8036, 0.7985, 0.4778], ["O", 0.3358, 0.9945, 0.5672], ["O", 0.8875, 0.7034, 0.286], ["O", 0.3374, 0.1624, 0.855], ["Si", 0.8084, 0.1548, 0.8701], ["O", 0.3574, 0.6166, 0.7862], ["Ge", 0.0644, 0.4727, 0.5382], ["O", 0.4672, 0.7976, 0.4039], ["O", 0.4881, 0.152, 0.4845], ["Si", 0.7759, 0.4848, 0.3952], ["O", 0.1844, 0.2227, 0.3446], ["O", 0.1271, 0.8192, 0.4597], ["O", 0.3388, 0.3844, 0.7057], ["O", 0.063, 0.5516, 0.8469], ["O", 0.2894, 0.2239, 0.2499], ["O", 0.0957, 0.6625, 0.2963], ["O", 0.5692, 0.4239, 0.4732], ["Ge", 0.4089, 0.1519, 0.5394], ["O", 0.8056, 0.8304, 0.3776], ["O", 0.3321, 0.8031, 0.6171], ["O", 0.8611, 0.5881, 0.4394], ["O", 0.8, 0.9972, 0.4502], ["O", 0.0388, 0.0331, 0.6638], ["O", 0.966, 0.5648, 0.7612], ["Si", 0.2462, 0.2427, 0.5837], ["Ge", 0.9595, 0.864, 0.256], ["O", 0.4337, 0.6202, 0.2471], ["O", 0.3114, 0.5986, 0.4625], ["Si", 0.058, 0.655, 0.8068], ["O", 0.9396, 0.3825, 0.6928], ["O", 0.5295, 0.2558, 0.2248], ["Ge", 0.4842, 0.25, 0.8208], ["O", 0.7535, 0.347, 0.5174], ["O", 0.7136, 0.3308, 0.4164], ["O", 0.025, 0.9796, 0.4253], ["O", 0.5329, 0.2701, 0.5781], ["O", 0.7659, 0.3168, 0.7635], ["O", 0.6113, 0.3885, 0.8538], ["O", 0.7655, 0.6546, 0.8908], ["O", 0.3131, 0.3939, 0.6068], ["Si", 0.0619, 0.4101, 0.8377], ["O", 0.2798, 0.1623, 0.6252], ["Si", 0.4779, 0.5547, 0.2915], ["O", 0.5623, 0.8972, 0.911], ["O", 0.5377, 0.6208, 0.4324], ["H", 0.6436, 0.8991, 0.2393], ["H", 0.5171, 0.1664, 0.225], ["H", 0.0698, 0.2964, 0.2557], ["H", 0.9068, 0.9935, 0.2102], ["H", 0.6659, 0.9455, 0.9023], ["H", 0.7101, 0.2783, 0.8882], ["H", 0.3348, 0.9693, 0.8752], ["H", 0.8678, 0.9492, 0.8683]]}, "structure_after_r2scan": {"lattice_angstrom": [[11.46, 0.0, 0.0], [-5.73, 9.924, 0.0], [0.0, 0.0, 27.415]], "sites_fractional": [["Mo", 0.1843, 0.6608, 0.0572], ["Se", 0.8546, 0.3257, 0.9967], ["Se", 0.8547, 0.3264, 0.1179], ["Mo", 0.352, 0.9902, 0.0563], ["Se", 0.0192, 0.6599, 0.996], ["Se", 0.0187, 0.6602, 0.1177], ["Mo", 0.1843, 0.1604, 0.0566], ["Se", 0.8541, 0.8273, 0.9951], ["Se", 0.852, 0.8216, 0.1165], ["Mo", 0.3533, 0.491, 0.0565], ["Se", 0.0182, 0.1594, 0.9959], ["Se", 0.0198, 0.1601, 0.1176], ["Mo", 0.525, 0.8301, 0.0571], ["Se", 0.1877, 0.4955, 0.996], ["Se", 0.1892, 0.4955, 0.1177], ["Mo", 0.5229, 0.3282, 0.0567], ["Se", 0.1874, 0.9946, 0.9954], ["Se", 0.1869, 0.9942, 0.1176], ["Mo", 0.6837, 0.6603, 0.0552], ["Se", 0.3537, 0.3255, 0.9959], ["Se", 0.3542, 0.3258, 0.1173], ["Mo", 0.8537, 0.9895, 0.0575], ["Se", 0.5181, 0.6608, 0.9952], ["Se", 0.5199, 0.6594, 0.1172], ["Mo", 0.6849, 0.1608, 0.0575], ["Se", 0.3553, 0.8248, 0.9971], ["Se", 0.3549, 0.8274, 0.1173], ["Mo", 0.8534, 0.4907, 0.0569], ["Se", 0.5196, 0.1589, 0.9958], ["Se", 0.5174, 0.1587, 0.1172], ["Mo", 0.0228, 0.8293, 0.0566], ["Se", 0.6876, 0.4932, 0.9956], ["Se", 0.6872, 0.4951, 0.1169], ["Mo", 0.0243, 0.3297, 0.0568], ["Se", 0.6903, 0.9969, 0.9979], ["Se", 0.6893, 0.9951, 0.1185], ["Si", 0.3272, 0.9413, 0.6228], ["Ge", 0.1777, 0.1697, 0.8484], ["O", 0.2856, 0.7465, 0.2249], ["O", 0.6023, 0.678, 0.3183], ["Si", 0.4182, 0.7585, 0.2518], ["Si", 0.4361, 0.8429, 0.8763], ["Si", 0.3497, 0.5663, 0.8431], ["O", 0.0223, 0.7766, 0.3666], ["Si", 0.0159, 0.1528, 0.6368], ["O", 0.254, 0.1168, 0.718], ["Si", 0.3107, 0.2634, 0.744], ["Si", 0.6705, 0.1563, 0.7791], ["O", 0.0844, 0.5717, 0.4221], ["O", 0.2061, 0.2394, 0.7877], ["O", 0.3495, 0.4851, 0.3273], ["O", 0.0202, 0.5984, 0.5212], ["O", 0.3083, 0.9591, 0.2813], ["O", 0.4938, 0.0154, 0.3573], ["Si", 0.8565, 0.7486, 0.8429], ["O", 0.4765, 0.8782, 0.8188], ["O", 0.2805, 0.559, 0.6662], ["O", 0.2984, 0.2168, 0.5323], ["Ge", 0.9314, 0.4424, 0.6368], ["Si", 0.528, 0.9647, 0.6896], ["O", 0.7319, 0.6607, 0.8027], ["O", 0.6442, 0.5086, 0.3842], ["O", 0.6068, 0.922, 0.6505], ["O", 0.9536, 0.2901, 0.8725], ["Si", 0.2725, 0.3717, 0.3689], ["O", 0.4466, 0.218, 0.3179], ["O", 0.082, 0.1794, 0.582], ["O", 0.9858, 0.7318, 0.8303], ["O", 0.0763, 0.9928, 0.2961], ["Ge", 0.1878, 0.8029, 0.2562], ["O", 0.4548, 0.0324, 0.6589], ["O", 0.3818, 0.3696, 0.4054], ["O", 0.4063, 0.7835, 0.3094], ["Ge", 0.1413, 0.1624, 0.2849], ["O", 0.9129, 0.9058, 0.8499], ["O", 0.8624, 0.5198, 0.3465], ["Si", 0.8585, 0.9097, 0.429], ["Si", 0.4606, 0.7076, 0.4478], ["Ge", 0.111, 0.9077, 0.4068], ["Ge", 0.6274, 0.5491, 0.8489], ["O", 0.0181, 0.3702, 0.7806], ["O", 0.0651, 0.6075, 0.6382], ["O", 0.8119, 0.8856, 0.2772], ["O", 0.5415, 0.8034, 0.4939], ["O", 0.6645, 0.1285, 0.5796], ["O", 0.9544, 0.3656, 0.5838], ["O", 0.0309, 0.2033, 0.255], ["Si", 0.7247, 0.8314, 0.3263], ["O", 0.8637, 0.1189, 0.6383], ["O", 0.2053, 0.7594, 0.7867], ["O", 0.5384, 0.1383, 0.8078], ["O", 0.0769, 0.3954, 0.487], ["Ge", 0.2261, 0.6334, 0.623], ["O", 0.7038, 0.1889, 0.9007], ["Si", 0.2636, 0.4103, 0.6611], ["O", 0.1727, 0.4081, 0.3979], ["O", 0.6582, 0.9267, 0.3354], ["O", 0.3521, 0.6777, 0.8802], ["O", 0.7569, 0.1159, 0.8144], ["O", 0.959, 0.9604, 0.2014], ["O", 0.2668, 0.0276, 0.3848], ["Si", 0.9191, 0.406, 0.7491], ["Ge", 0.3607, 0.7705, 0.7755], ["O", 0.7688, 0.4083, 0.6242], ["Si", 0.9641, 0.667, 0.3233], ["Ge", 0.02, 0.6483, 0.4609], ["O", 0.8075, 0.0267, 0.896], ["Si", 0.1849, 0.0526, 0.6662], ["O", 0.5134, 0.4488, 0.2698], ["O", 0.752, 0.9394, 0.5602], ["O", 0.5494, 0.8835, 0.2257], ["O", 0.2056, 0.4301, 0.8519], ["O", 0.2196, 0.5612, 0.5665], ["Ge", 0.7173, 0.0247, 0.6053], ["O", 0.6297, 0.0706, 0.7293], ["O", 0.4155, 0.829, 0.7175], ["Ge", 0.6297, 0.3132, 0.4722], ["O", 0.4677, 0.5317, 0.8553], ["Si", 0.5068, 0.8821, 0.352], ["Ge", 0.6913, 0.2931, 0.5765], ["Si", 0.5299, 0.4818, 0.4248], ["Si", 0.1612, 0.4943, 0.4414], ["O", 0.106, 0.2934, 0.666], ["O", 0.0805, 0.8324, 0.2206], ["O", 0.1934, 0.92, 0.652], ["O", 0.3355, 0.8972, 0.8935], ["Ge", 0.3711, 0.0488, 0.3356], ["Ge", 0.7165, 0.8907, 0.4996], ["Si", 0.4427, 0.2862, 0.266], ["O", 0.4589, 0.3144, 0.7675], ["O", 0.7994, 0.8052, 0.4766], ["O", 0.3372, 0.9958, 0.5675], ["O", 0.8837, 0.7069, 0.2844], ["O", 0.3332, 0.1587, 0.8552], ["Si", 0.8066, 0.1512, 0.8712], ["O", 0.353, 0.6158, 0.787], ["Ge", 0.062, 0.4758, 0.5382], ["O", 0.4655, 0.7982, 0.4022], ["O", 0.4882, 0.1535, 0.4847], ["Si", 0.7723, 0.4886, 0.3952], ["O", 0.1806, 0.2279, 0.3437], ["O", 0.1218, 0.8236, 0.4588], ["O", 0.3374, 0.3824, 0.7059], ["O", 0.0582, 0.5497, 0.8462], ["O", 0.2872, 0.2278, 0.2489], ["O", 0.0937, 0.6707, 0.2973], ["O", 0.5652, 0.4244, 0.4734], ["Ge", 0.4087, 0.1529, 0.5397], ["O", 0.8008, 0.8375, 0.3769], ["O", 0.3301, 0.8028, 0.6174], ["O", 0.8569, 0.5905, 0.4399], ["O", 0.7967, 0.0048, 0.4494], ["O", 0.035, 0.0342, 0.6625], ["O", 0.9662, 0.563, 0.7595], ["Si", 0.2452, 0.2438, 0.5833], ["Ge", 0.9576, 0.8691, 0.2552], ["O", 0.4281, 0.6217, 0.2465], ["O", 0.3066, 0.6063, 0.4627], ["Si", 0.0543, 0.6532, 0.8058], ["O", 0.9276, 0.3729, 0.6928], ["O", 0.5264, 0.2578, 0.2241], ["Ge", 0.4809, 0.2478, 0.8214], ["O", 0.7522, 0.3513, 0.5173], ["O", 0.7107, 0.3341, 0.4159], ["O", 0.0213, 0.9863, 0.4245], ["O", 0.531, 0.2739, 0.5782], ["O", 0.7644, 0.3158, 0.7669], ["O", 0.6048, 0.3869, 0.8548], ["O", 0.7611, 0.6538, 0.8901], ["O", 0.3144, 0.3946, 0.6068], ["Si", 0.0579, 0.4084, 0.8376], ["O", 0.2765, 0.1616, 0.6249], ["Si", 0.4762, 0.5585, 0.2906], ["O", 0.5626, 0.8896, 0.9115], ["O", 0.5308, 0.6206, 0.4337], ["H", 0.6365, 0.9017, 0.2377], ["H", 0.5186, 0.1704, 0.226], ["H", 0.0493, 0.2922, 0.2639], ["H", 0.9089, 0.0044, 0.2106], ["H", 0.664, 0.9391, 0.9025], ["H", 0.7048, 0.2699, 0.8903], ["H", 0.3396, 0.9738, 0.877], ["H", 0.8656, 0.9481, 0.868]]}, "definitions": "The barrier for holes is the channel's valence edge less the insulator's, and that for electrons is the insulator's conduction edge less the channel's. By our own rule, the glass's valence edge passes over one filled level for every 20 anions, which in oxides usually puts it 0.2 to 0.7 eV under the highest, and with nitrogen can put it further. Its conduction edge passes over up to as many empty levels that are spread over fewer than ten atoms.", "run_times": ["r²SCAN and HSE06 on the channel in our DFT code, 2 runs (3 to 12 atoms): 10 to 58 s each on 16 vCPUs (AMD EPYC).", "melt, quench and vibrations of the glass with PET-MAD, 6 runs (114 atoms): 1,279 to 2,424 s each on 4 vCPUs (AMD EPYC, Intel Xeon).", "r²SCAN relaxation of the glass in our DFT code, 6 runs (114 atoms): 92 to 279 s each on 16 vCPUs (AMD EPYC, Intel Xeon).", "levels of the glass in our DFT code, once with HSE06 and twice with dielectric-dependent PBE0, 6 runs (114 atoms): 265 to 495 s each on 16 vCPUs (AMD EPYC, Intel Xeon).", "melt and quench of the film with PET-MAD, 16 runs (147 atoms): 1,094 to 2,030 s each on 4 vCPUs (AMD EPYC, Intel Xeon).", "relaxation of the sheet on the film with PET-MAD and D3, 16 runs (183 atoms): 310 to 762 s each on 4 vCPUs (AMD EPYC, Intel Xeon).", "r²SCAN+rVV10 relaxation of the stack in our DFT code, 16 runs (183 atoms): 74 to 275 s each on 16 vCPUs (AMD EPYC)."]}